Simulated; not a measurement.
{"formula": "Sr2Cu7Al12", "space_group": "P-3", "property": "plasma frequency and Fermi velocity", "method": {"name": "r²SCAN", "program": "The DFT code and BoltzTraP2 26.3.1", "known_error": "In our tests on 28 metals, its plasma frequencies missed the measured ones by 13% in the median and were mostly too high, most of all in the magnets Fe and FeSn, at 1.7 and 2.6 times the measured."}, "notes": ["BoltzTraP2 interpolated the bands from 2146 irreducible k-points. The sums over the Fermi surface are at 300 K, without spin–orbit coupling. The plasma frequency is Drude's, unscreened. All electrons are taken to have one mean free path λ, which isn't calculated. Correlations that make electrons heavier are left out."], "values": {"plasma_frequency_eV": 4.47, "rms_fermi_velocity_1e5_m_per_s": 6.57, "resistivity_times_mean_free_path_1e-16_ohm_m2": 17.1, "lowest_plasma_frequency_eV": 3.92, "highest_plasma_frequency_eV": 5.41, "resistivity_times_mean_free_path_along_best_axis_1e-16_ohm_m2": 11.9, "resistivity_times_mean_free_path_along_worst_axis_1e-16_ohm_m2": 22.0}, "structure": {"cell": {"a": 10.09, "c": 3.992}, "sites": [["Sr", "2d", "1/3", "2/3", 0.244], ["Cu", "1a", 0, 0, 0], ["Cu", "6g", 0.1124, 0.4028, 0.7438], ["Al", "6g", 0.0497, 0.6191, 0.7487], ["Al", "6g", 0.1182, 0.8538, 0.2418]], "relaxed_in": "r²SCAN", "starting_structure": "a calculated one from the Alexandria database"}, "ground_state": {"method": "r²SCAN", "program": "dft", "energy_above_hull_meV_per_atom": 88, "magnetic_order": "none"}, "notes_on_the_results": {"notes": ["The plasma frequency is 3.92 eV in the ab plane and 5.41 along c, with a root mean square of 4.47. On their own k-mesh, these sums have 0.30 states per eV and atom at the Fermi level.", "The resistivity times λ is 22.0 × 10⁻¹⁶ Ω m² in the ab plane and 11.9 along c, with a harmonic mean of 17.1."]}, "run_times": {"this_property": ["r²SCAN single point with band energies, 12 runs (21 atoms, 144 k-points): from 12 s (bands at 116 k-points) to 93 s (bands at 320 k-points) on 16 vCPUs, summing to 6.2 min.", "BoltzTraP2, band interpolation and Boltzmann transport, 5 runs (21 atoms, 11 bands): from 4 s (55 irreducible k-points) to 27 s (2,146 irreducible k-points) on 4 vCPUs (AMD EPYC), summing to 50 s.", "Together these used 1.7 vCPU-hours."]}}